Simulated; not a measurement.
{"formula": "Na2PO2N", "space_group": "Cmc2_1", "property": "band gap", "method": {"name": "HSE06, without phonons or spin–orbit coupling, but for the values that name the coupling", "program": "dft", "known_error": "In our tests on crystals other than halides to which it gave 4 to 6 eV, HSE06 missed 14 measured band gaps by 0.4 eV on average, nearly always too narrow, and 28 edges of absorption by as much, either way."}, "notes": ["HSE06's band edges were sought on its k-mesh, at points where the ground state's bands lie at or near their edges, and where its own levels pointed to a narrower gap. So a place that symmetry doesn't fix is usually taken from those bands, and is only rough.", "Coordinates of k are in the reciprocal axes of the conventional cell."], "values": {"band_gap_eV": 5.3, "gap_type": "indirect", "valence_top_at": "near k = (0, 0.48, 0)", "conduction_bottom_at": "Γ", "least_direct_gap_eV": 5.39, "least_direct_gap_at": "Γ", "band_gap_with_spin_orbit_eV": 5.3}, "structure": {"cell": {"a": 10.107, "b": 6.087, "c": 4.863}, "sites": [["Na", "8b", 0.162, 0.1577, 0], ["P", "4a", 0, 0.3581, 0.4662], ["O", "8b", 0.1246, 0.2149, 0.525], ["N", "4a", 0, 0.4146, 0.1386]], "relaxed_in": "r²SCAN", "starting_structure": "a calculated one, made by putting other elements into a structure from the Materials Project or the Crystallography Open Database and relaxing it with the learned potential PET-OMat"}, "ground_state": {"method": "r²SCAN", "program": "dft", "energy_above_hull_meV_per_atom": 0, "band_gap_eV": 4.29, "magnetic_order": "none"}, "notes_on_the_results": {"notes": ["Spin–orbit coupling doesn't change the gap in r²SCAN on this structure, and so is taken not to change HSE06's."]}, "run_times": {"this_property": ["HSE06 single point with band energies (12 atoms, 36 k-points, bands at 5 k-points): 11 s on 16 vCPUs (AMD EPYC).", "r²SCAN+SOC single point with band energies (12 atoms, 72 k-points, with a search for the band edges over many further k-points): 15 s on 16 vCPUs (Intel Xeon).", "Together these used 6.9 vCPU-minutes.", "Of these, the runs added for a study of the band edges with spin–orbit coupling (methods run: r²SCAN+SOC) used 4.0 vCPU-minutes.", "A calculation may also rest on runs that weren't added for it."]}}